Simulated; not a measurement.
{"formula": "Th7Te12", "space_group": "P-6", "property": "orbital make-up of the electronic states", "method": {"name": "r²SCAN+rVV10, with Löwdin's projections of the states", "program": "our DFT code", "known_error": "In our tests on 61 crystals, our DFT code and VASP agreed within 0.05 eV on a centre and 1 point on a share nine times in ten, but another choice of orbitals often changes a share by 10 to 60% of itself, and typically moves a centre by 0.1 eV, or by 0.3 for an early metal's d and 0.7 for a metal's p."}, "notes": ["Our DFT code projects the states on free atoms' orbitals, made orthogonal by Löwdin's method, and our own script averages over energy, so counts and shares are approximate.", "A shell's centre is the mean energy of the middle 80% of its filled states, over all its element's atoms, and its marks are the means around their 10% and 90% points. Its count includes its share of the bonds, so a formally empty shell has one too.", "Energies are from the Fermi level, and states are counted down to −12 eV, or −17 for Th 6d, Te 5s and Te 5p. A shell may have gaps between its marks, so its centre is a mean and needn't be a level. Weight in a distant band can pull a mark far out, and the centre too.", "Densities of states are of both spins, and are converged to about 5%, except beside narrow peaks and in dips. Those at the Fermi level are averaged over about 0.1 eV, so beside a steep edge they take in its tail.", "The rest of the states lies in shells that aren't named, such as most elements' outer s, or in no orbital, as between the atoms. Most metals' empty p shells aren't projected on, so their neighbours' counts and shares take in part of that weight.", "The d shell of Th is wide enough to take in part of the neighbours' states, so its weight in the filled states and at the Fermi level can be too high.", "The f shell of Th is empty in the free atom, so its count is mixed in from other states, and its weight in the filled states and at the Fermi level depends much on the projection.", "These states are calculated without spin–orbit coupling, which would split Te 5p, Th 5f and Th 6d."], "caution": "The crystal's structure or ground state is in some doubt; see the notes after the results.", "structure": {"cell": {"a": 12.517, "c": 4.359}, "sites": [["Th", "1a", 0, 0, 0], ["Th", "3j", 0.1617, 0.439, 0], ["Th", "3k", 0.4516, 0.2879, 0.5], ["Te", "3j", 0.2556, 0.2471, 0], ["Te", "3j", 0.5082, 0.1327, 0], ["Te", "3k", 0.0046, 0.2179, 0.5], ["Te", "3k", 0.1355, 0.6138, 0.5]], "relaxed_in": "r²SCAN+rVV10", "starting_structure": "a calculated one from the Materials Project"}, "values": {"filled_shells": {"Th 6d": {"electrons_per_atom": 2.6, "centre_eV": null, "lower_mark_eV": null, "upper_mark_eV": -1.0}, "Th 5f": {"electrons_per_atom": 0.6, "centre_eV": -2.51, "lower_mark_eV": -4.7, "upper_mark_eV": -0.4}, "Te 5s": {"electrons_per_atom": 1.7, "centre_eV": -12.02, "lower_mark_eV": -12.6, "upper_mark_eV": -10.7}, "Te 5p": {"electrons_per_atom": 4.3, "centre_eV": -3.72, "lower_mark_eV": -5.5, "upper_mark_eV": -2.0}}, "states_at_the_fermi_level_per_eV_per_atom": 0.28, "mean_states_per_eV_per_atom_in_ranges_from_the_fermi_level": {"−1.5 to 0 eV": 0.18, "−0.3 to 0 eV": 0.18, "0 to 0.3 eV": 0.44, "0 to 1.5 eV": 2.62}, "shares_at_the_fermi_level_percent": {"Th 6d": 50, "Th 5f": 32, "Te 5p": 8, "Te 5s": 2, "the rest": 8}, "states_at_the_fermi_level_per_eV_per_atom_of_its_element": {"Th 6d": 0.37, "Th 5f": 0.24, "Te 5s": 0.007, "Te 5p": 0.033}}, "ground_state": {"method": "r²SCAN+rVV10", "program": "our DFT code", "energy_above_hull_meV_per_atom": 0, "magnetic_order": "ferrimagnetic"}, "notes_on_the_results": {"notes": ["Part of Th 6d lies far down, among the s bands, which pull its lower mark down to −10.1 eV, and can pull its centre too, which comes out at −3.95 eV, so neither is given as a value.", "Within 1.5 eV of the Fermi level the density of states, per eV and atom and averaged over about 0.1 eV, is highest (6.49) at +1.45 eV. Within 1.5 eV of the Fermi level it is lowest (0.099) at −0.95 eV.", "The remaining notes are on the crystal's structure and ground state.", "DFT often gives a metal weak moments that the real one lacks, so this one's may not be real."]}, "run_times": {"this_property": ["Our DFT code, r²SCAN+rVV10 single point with density of states, 2 runs (19 atoms, 540-point k-mesh for the density of states, spin-polarised): 5.0 min (128 k-points) and 7.0 min (300 k-points) on 16 vCPUs (AMD EPYC)."]}}